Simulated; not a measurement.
{"formula": "CaLa5Zn6", "space_group": "Cmmm", "property": "relaxed structure and formation energy", "method": {"name": "r²SCAN", "program": "dft", "known_error": "On alloys and other crystals with few anions or none in our tests, it missed measured formation enthalpies by 0.05 eV per atom and volumes by 1.5% on average. Its competing phases and elements may have used any of our builds. Put on one zero, their energies agreed within 0.13 meV per atom in nine of ten, but about one magnetic run in fifty ended in another state."}, "notes": ["A learned potential took the relaxation's first steps, and DFT finished it. No distortion of lower symmetry was looked for, except any that an order of spins or orbitals brings, so the crystal may be unstable against one.", "The hull is built from a list of measured and predicted phases of these elements, in the same method. Most of those were relaxed by a learned potential and then loosely by DFT, which in a few left the potential's cell as it was.", "The states at the Fermi level are averaged over about 0.1 eV.", "A label such as La1 counts that element's sites, in the structure's order.", "The formation energy is relative to fcc Ca, double hcp La and hcp Zn.", "Our list of phases has no other structure of this formula, so none was compared."], "caution": "Some of these results are doubtful; see the notes after them.", "structure": {"cell": {"a": 5.299, "b": 15.862, "c": 7.473}, "sites": [["Ca", "2a", 0, 0, 0], ["La", "2d", 0, 0, 0.5], ["La", "4i", 0, 0.3368, 0], ["La", "4j", 0, 0.3284, 0.5], ["Zn", "4l", 0, 0.5, 0.2516], ["Zn", "8n", 0, 0.1649, 0.2443]], "relaxed_in": "r²SCAN", "before_relaxation": {"source": "a calculated one from the Alexandria database", "space_group": "Cmmm", "cell": {"a": 5.293, "b": 15.907, "c": 7.523}, "sites": [["Ca", "2a", 0, 0, 0], ["La", "2d", 0, 0, 0.5], ["La", "4i", 0, 0.3363, 0], ["La", "4j", 0, 0.3297, 0.5], ["Zn", "4l", 0, 0.5, 0.2502], ["Zn", "8n", 0, 0.1656, 0.2464]]}}, "values": {"formation_energy_eV_per_atom": -0.316, "energy_above_hull_meV_per_atom": 10, "cohesive_energy_eV_per_atom": 2.86, "band_gap_eV": 0.0, "states_at_fermi_level_per_eV_per_atom": 0.9, "unenhanced_sommerfeld_coefficient_mJ_per_K2_per_mol_of_atoms": 2.12, "density_g_per_cm3": 5.96, "volume_Å3_per_atom": 26.17, "magnetic_order": "ferromagnetic", "kind_of_order_is_decided_in_this_method": false, "net_moment_μB_per_formula_unit": 0.91, "dimensions_of_bonding": 3, "is_polar": false, "nearest_neighbours_Å": {"Ca–Zn": 3.19, "La–Zn": 3.2}, "neighbours": {"Ca": "8 Zn (4 at 3.19 and 4 at 3.25 Å) and 6 La (4 at 3.70 and 2 at 3.74 Å)", "La1": "8 Zn (4 at 3.23 and 4 at 3.24 Å), 2 Ca at 3.74 Å and 4 La at 3.80 Å", "La2": "8 Zn (2 at 3.20, 4 at 3.22 and 2 at 3.28 Å), 2 Ca at 3.70 Å and 4 La (2 at 3.74 and 2 at 3.82 Å)", "La3": "8 Zn (2 at 3.22, 4 at 3.27 and 2 at 3.29 Å) and 6 La (2 at 3.63, 2 at 3.74 and 2 at 3.80 Å)", "Zn1": "6 La (2 at 3.20, 2 at 3.23 and 2 at 3.29 Å) and 2 Ca at 3.25 Å", "Zn2": "1 Ca at 3.19 Å and 7 La at 3.22 to 3.28 Å"}, "shortest_distances_of_other_pairs_Å": {"Zn–Zn": 3.65}, "lowest_mixture_of_other_formulas": [{"formula": "LaZn", "space_group": "Pm-3m", "share_of_atoms": 0.667, "formation_energy_eV_per_atom": -0.329, "structure_is_from": "the Materials Project"}, {"formula": "CaLaZn2", "space_group": "Fm-3m", "share_of_atoms": 0.333, "formation_energy_eV_per_atom": -0.322, "structure_is_from": "the Materials Project"}], "energy_above_that_mixture_meV_per_atom": 10}, "notes_on_the_results": {"notes": ["The relaxed crystal is itself among the listed phases, one from Alexandria.", "The magnetic order is undecided, since the lowest states are too close to rank with confidence. DFT often gives a metal weak moments that the real one lacks, so this one's may not be real."]}, "run_times": {"relaxation_and_ground_state": ["The learned potential PET-MAD, first guess at the structure, which DFT may not use (12 atoms): 10 s on 4 vCPUs (AMD EPYC).", "r²SCAN single point, 2 runs (12 atoms): 16 s (144 k-points, light settings) and 30 s (36 k-points, spin-polarised) on 4 vCPUs (AMD EPYC).", "r²SCAN single point, 9 runs: from 13 s to 49 s (both of those: 12 atoms, 144 k-points, spin-polarised, light settings) on 16 vCPUs (AMD EPYC), summing to 3.9 min.", "r²SCAN relaxation (12 atoms, 144 k-points, spin-polarised, 4 steps): 31 s on 16 vCPUs (AMD EPYC).", "r²SCAN single point with band energies (12 atoms, 320 k-points, bands at 134 k-points, spin-polarised): 67 s on 16 vCPUs (AMD EPYC).", "Together these used 92 vCPU-minutes."]}}